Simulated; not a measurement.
{"subject": "A step of wet etching: the Ti–O bond of Ti(OH)₃–OSi(OH)₃, attacked in water by OH⁻, with 3 further water molecules", "context": "The cluster is a free molecule that stands for one site of a silicate of Ti, with no lattice to hold it. A metal starts with at most four neighbours here, fewer than it has in many solids, and so may react far more easily than its film. Its levels include its uptake of water, which is taken to be fast, so they aren't like for like with a nonmetal's. It can take up only the case's own few waters, which it shares with any second metal, so it may still have too few. The etchant is met in TMAH, KOH and ammonia baths. Clusters and etchants are crossed systematically, so this needn't be a workable etch, and one step's rate isn't a film's etch rate.", "cluster_smiles": "O[Si](O)(O)[O:2][Ti:1]([OH])([OH])[OH]", "etchant_smiles": "[OH-:3]", "numbered_atoms": "1 is the centre, 2 leaves it, and 3 or an atom like it attacks. Protons on N, O, S and halogens are free to move, so the names are of the starting forms.", "total_charge": -1, "method": {"search": "A learned potential (OrbMol-v2), with a correction for the solvent that we fitted to DFT, searched at random for the complexes, intermediates and saddles, with protons passing directly or by way of the other molecules. It kept only paths on which the named etchant breaks the named bond, though a water may bind the centre too, and which leave the cluster's other bonds whole. So an attack by another of the molecules, on another bond or on a capping group may be faster. It also left out structures with a further bridge to a metal, which can be much lower. Most of that search ran on a quicker network that we taught to copy the potential, which then refined the lowest. A second search tried more of the waters on each metal, and other ways of sharing them and their protons, at the minima and saddles of the likelier paths, and a third did so again at those that then seemed to decide the barrier. DFT converged those that seemed clearly lower, and ωB97M-V chose among them. B3LYP-D4 binds each of a metal's ligands about 10 kJ/mol more weakly than ωB97M-V. That, and its liking for H₃O⁺, were then allowed for in choosing those forms, the paths and the side wells. All structures are closed shells, so no path by way of radicals, or of the solid's own electrons and holes, was searched.", "structures_and_vibrations": "B3LYP-D4 in PySCF, in a C-PCM continuum of water with SMD's radii (but at least 2 Å for metals), then converged the lowest candidates, followed each saddle downhill to both its ends by relaxations in short steps, and gave the vibrations, by differences of its forces. Its basis is def2-SVP on H to F, and def2-TZVP on heavier atoms without the main groups' f functions, with diffuse functions on N, chalcogens and halogens. Every structure, vibration and energy here is from DFT or beyond. ", "energies": "Final energies are single points by PySCF, in the def2-TZVPD basis with density fitting, in SMD's continuum of water at 25 °C, with SMD18's radii for Br and I and at least 2 Å for each metal. Elements past Kr have def2's scalar-relativistic core potentials, and there is no other relativity, no spin–orbit coupling and no counterpoise correction. The second continuum is C-PCM, with 1.2 times the van der Waals radii (1.32 Å for H, and at least 2.4 Å for metals) and no surface tensions. The values in a vacuum are on the same structures. There most ions with two or more negative charges don't bind their last electrons, which only the basis holds in. CCSD(T) is a composite estimate of its basis limit in a vacuum, with ωB97M-V's solvation energy added: Hartree–Fock in quadruple zeta, MP2's correlation extrapolated from triple and quadruple zeta (both by PySCF), and Psi4's DLPNO-CCSD(T) less its local MP2 in triple zeta, with its normal cut-offs, but for a tight one on pairs and looser ones on triples. The bases are jun-cc-pV(n+d)Z for H, B to F and Al to Cl, cc-pwCVnZ for the d block, and aug-cc-pwCVnZ less its highest diffuse shell for the heavier p block, with core potentials from Cu on. The d block's outer cores and the heavier p block's d shells are correlated, and other cores are frozen. On 14 small reactions of ours, the local approximation was 0.014 eV (0.6% of their mean size) from canonical CCSD(T) on average, and at most 0.04 eV (3%), and bound every complex a little too weakly.", "charges_and_bond_orders": "Charges, Wiberg's bond orders (both in intrinsic atomic orbitals) and frontier levels are ωB97M-V's in SMD. Atoms are numbered by their lines in that point's own structure, and angles are in degrees.", "free_energies": "A free energy adds to each method's energy the zero-point and thermal terms of a rigid rotor and harmonic oscillator, with Grimme's free-rotor entropy for soft modes, at 1 mol/L. Each state is the lowest arrangement that was found for it, with no symmetry number or entropy of conformers, so values are for one bond. Changes of conformer and of hydrogen bonds, the moves of protons away from an intermediate's centre or within the reactants' and products' complexes, and a metal's uptake of water are all taken to be fast.", "barriers_and_rates": "The barrier is the largest rise in free energy along the path, from the separate reactants, their complex, or any intermediate that is reached before that rise's top. B3LYP-D4, with estimated thermal terms, judges which minima off the path are so reached. But where such a minimum seemed deep enough to raise the barrier, and its way in lay within about 30 kJ/mol of that top, ωB97M-V at 25 °C settles it for all methods. Every method's barrier is along the path that is lowest by ωB97M-V, which needn't be its own lowest. Rates are Eyring's, with no tunnelling or recrossing. The continuum is that of pure water at 25 °C at every temperature, which is a rough stand-in for a hot or concentrated bath, and its own entropy is counted in the energy. Bringing molecules together costs a gas's entropy here, so a barrier from the separate reactants probably grows too fast with temperature, by roughly 15 kJ/mol in 100 K, and these rates give no reliable activation energy."}, "known_errors": "These calculations missed their check against measurements, in every method. On 31 measured rates of molecules in water, ωB97M-V's barriers are 13 kJ/mol (17%) off on average, which is over a hundredfold in rate. It orders 49 of 53 clearly different pairs of molecules' rates rightly, but its differences are about as far off as the measured ones are large. Against 19 etch rates of Si, Ge and their compounds, each taken as one site's barrier, it's 27 kJ/mol (30%) off, and orders only 16 of 21 clear pairs rightly, so it doesn't predict selectivities. Its 22 activation energies are 30 kJ/mol (51%) too low on average. No molecule tested an oxidation, fluoride's attack on Si, or any bond of Si or Ge but Si–O, and nothing tested HfO₂, ZrO₂, a low-k film or any III–V compound but AlN. For metals, ωB97M-V's barriers are 15 kJ/mol (29%) too low on average for eight exchanges on dissolved Al and Ga. Against nine etch rates of metals' oxides they are 44 (54%) too low, and order only 8 of 14 clear pairs rightly. Water's own path also runs in such a bath, so a barrier above water's doesn't mean that this etchant slows the step. In our own tests, three new searches in place of the one, with an earlier and less thorough way of following them up, moved 102 barriers by 4 kJ/mol (6%) on average, 13 of them by over 10, and by at most 26. Converging and vibrating the structures again in a triple-zeta basis on every atom moved 21 smaller cases' barriers by 1.2 kJ/mol (1.4%) on average, and by at most 4. The forces leave out the grid's response. Adding it, on a finer grid, moved 34 structures' free energies by 0.3 kJ/mol on average (0.4% of a typical barrier), and by at most 3.", "separate_reactants": {"about": "The zero of every level is the cluster alone at 1 mol/L, and the etchant together with its waters at 1 mol/L, each in the continuum. Its metal has taken up no more water there, so the other levels include any that it then binds.", "cluster": {"centre": "Ti6", "centre's_charge": 1.55, "centre's_neighbours": [{"atoms": "Ti6–O5", "group": "O(Si), which leaves", "length_ang": 1.827, "bond_order": 0.88, "charge": -0.91, "hydrogen_bonds_accepted": 0}, {"atoms": "Ti6–O7", "group": "OH", "length_ang": 1.817, "bond_order": 0.98, "charge": -0.79, "hydrogen_bonds_accepted": 0, "angle_from_the_leaving_atom": 112}, {"atoms": "Ti6–O8", "group": "OH", "length_ang": 1.827, "bond_order": 0.93, "charge": -0.79, "hydrogen_bonds_accepted": 1, "angle_from_the_leaving_atom": 101}, {"atoms": "Ti6–O9", "group": "OH", "length_ang": 1.805, "bond_order": 1.03, "charge": -0.77, "hydrogen_bonds_accepted": 0, "angle_from_the_leaving_atom": 113}], "highest_filled_eV": -11.263, "lowest_empty_eV": 0.496}, "etchant_with_its_waters": {"molecules": "OH⁻ + 3 H₂O", "highest_filled_eV": -9.85}}, "mechanism": "hydrolysis, in which the metal's uptake of water isn't counted as a step of its own", "lowest_path_found": [{"point": "the reactants' complex", "molecules": "SiTiH₅O₇⁻ + 4 H₂O", "free_energy_at_25_C_kJ_per_mol": {"ωB97M-V": -55.0, "PBE0-D3(BJ)": -57.2, "r²SCAN-D4": -60.0, "LC-ωPBE-D3(BJ)": -50.6, "ωB97M-V in C-PCM": -66.3}, "energy_without_thermal_terms_by_ωB97M-V_kJ_per_mol": -145.3, "centre": "Ti6", "centre's_charge": 1.45, "centre's_neighbours": [{"atoms": "Ti6–O5", "group": "O(Si), which leaves", "length_ang": 1.872, "bond_order": 0.75, "charge": -0.96, "hydrogen_bonds_accepted": 0}, {"atoms": "Ti6–O7", "group": "OH", "length_ang": 1.884, "bond_order": 0.77, "charge": -0.85, "hydrogen_bonds_accepted": 1, "angle_from_the_leaving_atom": 107}, {"atoms": "Ti6–O8", "group": "O", "length_ang": 1.696, "bond_order": 1.55, "charge": -0.8, "hydrogen_bonds_accepted": 2, "angle_from_the_leaving_atom": 110}, {"atoms": "Ti6–O9", "group": "OH", "length_ang": 1.865, "bond_order": 0.85, "charge": -0.86, "hydrogen_bonds_accepted": 0, "angle_from_the_leaving_atom": 109}]}, {"point": "saddle 1", "what": "Between the two ends of its descents, Ti6–O5 breaks.", "unstable_mode_per_cm": "21i", "that_mode_mostly_changes": ["O5–Ti6"], "free_energy_at_25_C_kJ_per_mol": {"ωB97M-V": -20.0, "PBE0-D3(BJ)": -17.6, "r²SCAN-D4": -23.4, "LC-ωPBE-D3(BJ)": -16.3, "ωB97M-V in C-PCM": -34.2}, "energy_without_thermal_terms_by_ωB97M-V_kJ_per_mol": -98.1, "centre": "Ti6", "centre's_charge": 1.4, "centre's_neighbours": [{"atoms": "Ti6–O5", "group": "OH(Si), which leaves", "length_ang": 2.703, "bond_order": 0.09, "charge": -0.92, "hydrogen_bonds_accepted": 0}, {"atoms": "Ti6–O7", "group": "OH", "length_ang": 1.908, "bond_order": 0.72, "charge": -0.85, "hydrogen_bonds_accepted": 1, "angle_from_the_leaving_atom": 77}, {"atoms": "Ti6–O8", "group": "OH", "length_ang": 1.908, "bond_order": 0.71, "charge": -0.85, "hydrogen_bonds_accepted": 1, "angle_from_the_leaving_atom": 77}, {"atoms": "Ti6–O9", "group": "OH", "length_ang": 1.909, "bond_order": 0.71, "charge": -0.85, "hydrogen_bonds_accepted": 1, "angle_from_the_leaving_atom": 76}, {"atoms": "Ti6–O10", "group": "O", "length_ang": 1.672, "bond_order": 1.76, "charge": -0.73, "hydrogen_bonds_accepted": 1, "angle_from_the_leaving_atom": 179}], "other_imaginary_modes_counted_as_real_per_cm": ["3i"]}, {"point": "the products' complex", "molecules": "SiH₄O₄ + TiH₃O₄⁻ + 3 H₂O", "free_energy_at_25_C_kJ_per_mol": {"ωB97M-V": -31.8, "PBE0-D3(BJ)": -35.3, "r²SCAN-D4": -36.8, "LC-ωPBE-D3(BJ)": -29.4, "ωB97M-V in C-PCM": -39.1}, "energy_without_thermal_terms_by_ωB97M-V_kJ_per_mol": -121.1, "centre": "Ti6", "centre's_charge": 1.42, "centre's_neighbours": [{"atoms": "Ti6–O5", "group": "OH(Si), which leaves", "length_ang": 4.86, "bond_order": 0, "charge": -0.95, "hydrogen_bonds_accepted": 0}, {"atoms": "Ti6–O7", "group": "OH", "length_ang": 1.888, "bond_order": 0.75, "charge": -0.85, "hydrogen_bonds_accepted": 1}, {"atoms": "Ti6–O8", "group": "OH", "length_ang": 1.893, "bond_order": 0.73, "charge": -0.84, "hydrogen_bonds_accepted": 1}, {"atoms": "Ti6–O9", "group": "OH", "length_ang": 1.912, "bond_order": 0.68, "charge": -0.84, "hydrogen_bonds_accepted": 2}, {"atoms": "Ti6–O10", "group": "O", "length_ang": 1.664, "bond_order": 1.81, "charge": -0.79, "hydrogen_bonds_accepted": 0}]}], "barrier": {"at_25_C_kJ_per_mol": {"ωB97M-V": 35.1, "PBE0-D3(BJ)": 39.5, "r²SCAN-D4": 36.7, "LC-ωPBE-D3(BJ)": 34.3, "ωB97M-V in C-PCM": 32.1}, "range_over_the_methods_kJ_per_mol": 7.4, "that_range_as_percent_of_ωB97M-V's_barrier": 21, "by_ωB97M-V_it_runs": "from the reactants' complex to saddle 1", "its_parts_by_ωB97M-V_kJ_per_mol": {"energy_in_a_vacuum": 63.3, "the_continuum": -16.1, "zero_point_energy": -7.0, "thermal_enthalpy": 0.3, "minus_T_times_entropy": -5.4}, "the_same_rise_by_the_structures'_B3LYP-D4_kJ_per_mol": 38.6}, "rates": [{"celsius": 25, "barrier_by_ωB97M-V_kJ_per_mol": 35.1, "log10_of_the_rate_per_second_with_1_mol_per_L_of_etchant": {"ωB97M-V": 6.6, "PBE0-D3(BJ)": 5.9, "r²SCAN-D4": 6.4, "LC-ωPBE-D3(BJ)": 6.8, "ωB97M-V in C-PCM": 7.2}}, {"celsius": 80, "barrier_by_ωB97M-V_kJ_per_mol": 34.4, "log10_of_the_rate_per_second_with_1_mol_per_L_of_etchant": {"ωB97M-V": 7.8, "PBE0-D3(BJ)": 7.1, "r²SCAN-D4": 7.5, "LC-ωPBE-D3(BJ)": 7.9, "ωB97M-V in C-PCM": 8.2}}], "net_reaction": {"about": "That bond's reaction with the neutral reagent, between separate molecules in the continuum with no explicit water, each at 1 mol/L but for water, which is pure. Against eight measured equilibria, ωB97M-V's net reactions are 28 kJ/mol (109%) too favourable for the four in which HF replaces a borate's OH, and 6 (47%) off on average for the rest.", "smiles": "O + O[Si](O)(O)[O][Ti]([OH])([OH])[OH] >> O[Si](O)(O)O + [OH][Ti]([OH])([OH])[OH]", "free_energy_at_25_C_kJ_per_mol": {"ωB97M-V": 3.1, "PBE0-D3(BJ)": 5.1, "r²SCAN-D4": 3.7, "LC-ωPBE-D3(BJ)": 4.8, "CCSD(T)": 8.7, "ωB97M-V in C-PCM": 2.5}, "energy_without_thermal_terms_by_ωB97M-V_kJ_per_mol": 30.6}, "starts_in_the_search": 11426, "doubts": ["Some of these results are doubtful; see the notes after them."], "series": ["M(OH)₃–OSi(OH)₃, in which what changes is the element M", "Ti(OH)₃–OSi(OH)₃ with each etchant"], "structures_ang": {"the separate cluster": ["O 0.521 -0.227 -2.953", "Si -0.075 0.520 -1.628", "O 0.066 2.094 -2.047", "O -1.636 0.092 -1.358", "O 0.772 0.167 -0.277", "Ti 0.505 -0.461 1.419", "O 1.384 -2.027 1.698", "O -1.304 -0.715 1.428", "O 1.057 0.700 2.686", "H 0.491 -1.194 -2.992", "H -0.253 2.767 -1.428", "H -1.828 -0.224 -0.451", "H 1.195 -2.852 1.221", "H -1.922 -0.311 2.059", "H 1.029 1.670 2.623"], "the reactants' complex": ["O 2.156 0.028 0.185", "Si 1.548 -1.457 0.537", "O 2.691 -2.549 0.077", "O 1.368 -1.577 2.160", "O 0.143 -1.706 -0.224", "Ti -1.471 -0.989 -0.844", "O -2.488 -0.506 0.665", "O -1.165 0.391 -1.781", "O -2.374 -2.282 -1.840", "O -1.138 2.743 -0.412", "O 1.442 0.983 -2.212", "O -0.745 0.001 2.808", "O 0.665 2.043 1.565", "H 1.975 0.376 -0.733", "H 2.483 -3.490 0.171", "H 0.592 -1.064 2.514", "H -2.983 0.328 0.666", "H -0.799 3.422 -1.013", "H -2.581 -2.158 -2.778", "H -1.166 1.911 -0.951", "H 0.474 0.763 -2.140", "H 1.769 0.454 -2.955", "H -1.400 -0.227 2.107", "H -0.305 0.813 2.457", "H 1.266 1.413 1.115", "H 0.044 2.338 0.856"], "saddle 1": ["O 1.922 3.088 1.784", "Si 1.295 2.264 0.511", "O 0.575 3.329 -0.491", "O 2.567 1.495 -0.165", "O 0.184 1.140 0.965", "Ti -0.290 -1.224 -0.257", "O -0.307 -1.689 1.593", "O 1.424 -0.732 -0.935", "O -1.733 -0.109 -0.823", "O -0.609 -2.678 -1.019", "O -1.168 -4.976 -2.309", "O -1.470 2.336 -1.880", "O 0.042 0.152 3.447", "H 1.389 3.798 2.172", "H -1.242 2.204 -2.812", "H 2.285 0.602 -0.521", "H -0.476 -2.614 1.823", "H 1.846 -1.315 -1.584", "H -2.418 -0.550 -1.346", "H -0.311 -5.388 -2.491", "H -0.946 -4.133 -1.833", "H 0.133 0.902 1.929", "H -0.187 2.993 -1.044", "H -1.572 1.416 -1.504", "H -0.793 0.350 3.897", "H -0.140 -0.659 2.893"], "the products' complex": ["O 2.154 3.029 1.621", "Si 1.330 1.701 1.106", "O -0.033 2.110 0.287", "O 2.336 0.854 0.143", "O 0.928 0.964 2.499", "Ti -0.105 -2.173 -1.065", "O -0.283 -2.738 0.728", "O 1.536 -1.247 -1.242", "O -1.509 -0.951 -1.505", "O -0.150 -3.485 -2.088", "O -0.389 1.439 -2.262", "O -2.428 0.647 0.569", "O -1.053 -0.814 2.483", "H 2.583 3.578 0.948", "H -0.079 1.923 -0.693", "H 2.008 0.062 -0.374", "H -0.418 -3.667 0.967", "H 2.220 -1.533 -1.866", "H -2.181 -1.211 -2.153", "H 0.438 1.240 -2.729", "H -0.790 0.554 -2.069", "H 0.199 0.278 2.499", "H -1.683 1.285 0.569", "H -2.198 0.048 -0.181", "H -1.674 -0.322 1.895", "H -0.757 -1.570 1.914"]}, "notes_on_the_results": {"doubts": ["For saddle 1: the surface is so flat that the vibrations don't confirm it as a saddle."]}, "run_times": ["search by a learned potential (OrbMol-v2) plus a model of solvation (26 atoms): 505 s on 32 vCPUs (AMD EPYC).", "convergence of saddles, with the descents to their ends, by B3LYP-D4 in C-PCM water, in PySCF, 2 runs (26 atoms): 991 to 1,094 s each on 8 vCPUs (AMD EPYC, Intel Xeon).", "relaxation of the lowest candidates by B3LYP-D4 in C-PCM water, in PySCF, 3 runs (15 to 26 atoms): 236 to 544 s each on 8 vCPUs (AMD EPYC).", "search by a learned potential (OrbMol-v2) plus a model of solvation, 5 runs (11 to 26 atoms): 147 to 860 s each on 16 vCPUs (AMD EPYC, Intel Xeon).", "vibrations by B3LYP-D4 in C-PCM water, in PySCF, 4 runs (26 atoms): 515 to 834 s each on 32 vCPUs (AMD EPYC).", "def2-TZVPD single points in PySCF, in four functionals in SMD water, and in ωB97M-V also in C-PCM and a vacuum, 4 runs (26 atoms): 684 to 1,085 s each on 8 vCPUs (AMD EPYC, Intel Xeon).", "vibrations by B3LYP-D4 in C-PCM water, in PySCF (15 atoms): 231 s on 16 vCPUs (AMD EPYC).", "relaxation of the lowest candidates by B3LYP-D4 in C-PCM water, in PySCF, 4 runs (3 to 11 atoms): 17 to 163 s each on 4 vCPUs (AMD EPYC).", "vibrations by B3LYP-D4 in C-PCM water, in PySCF, 4 runs (3 to 11 atoms): 7 to 149 s each on 4 vCPUs (AMD EPYC).", "search by a learned potential (OrbMol-v2) plus a model of solvation, 3 runs (3 to 9 atoms): 10 to 208 s each on 4 vCPUs (AMD EPYC, Intel Xeon).", "def2-TZVPD single points in PySCF, in four functionals in SMD water, and in ωB97M-V also in C-PCM and a vacuum, 5 runs (3 to 15 atoms): 18 to 328 s each on 4 vCPUs (AMD EPYC, Intel Xeon)."]}